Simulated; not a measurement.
{"film": "amorphous In–Ga–Zn oxide (In:Ga:Zn = 3:1:2)", "defect": "one added H", "method": "Plane-wave PAW DFT in VASP 6.6.1, with the potentials In_d, Ga_d_GW, Zn, O and H, at 450 eV, in a periodic amorphous cell of about 72 metal atoms, made self-consistent at the one k-point (¼, ¼, ¼). Each run begins with a rough one in PBEsol, which in a charged cell gives a BRMIX warning, as it starts from neutral atoms. Every run is a single point at a structure that r²SCAN relaxed in our DFT code, in a cell that a learned potential had quenched. A defect's structure is a minimum from a search about one site. It needn't be the lowest there, nor its charge the stable one. The cell has one defect for about 100 O, and a uniform background cancels any charge. Its O are matched to the perfect film's by the least movement, which also names any vacant site, and a distance from the defect is from the nearest of that site and its H. r²SCAN and LAK are meta-GGAs, and HSE06 is a screened hybrid. A quadrupole coupling, as NMR sees it, is C_Q = eQV_zz/h, where V_zz is the largest principal value in size of the electric field gradient at the nucleus, with the atoms at rest and no spin. η is that tensor's asymmetry, from 0 to 1, and near 1 the sign of C_Q means little. Q is 2.85783 for ²H, −25.58 for ¹⁷O, 772 for ¹¹⁵In, 107 for ⁷¹Ga and 122 for ⁶⁷Zn, in mb (Pyykkö, Mol. Phys. 116, 1328, 2018), the last good to 8%. The cores are frozen, so their polarisation is left out. The atoms described are any H, any hydroxyl's O, the nearest metal to any H on metal and, where electrons are trapped, the nearby metal or pair of metals whose spheres gain most s electrons in r²SCAN. Beside an H, those must also match the metals that hold the electrons in our DFT code. If that leaves no O or no metal, the most changed one is added, which is that within 4 Å whose 1s level the defect moves most, up or down. In, Ga and Zn count as bonded to O within 2.65, 2.35 and 2.5 Å, and to H within 2.45, 2.2 and 2.25, and H to O within 1.3.", "film's_making": "The film is modelled by 7 cubic, periodic and stoichiometric cells of 168 atoms, with no surface and no hydrogen of their own. A learned potential cooled each from a melt, at 10 K/ps from 1,900 to 700 K, at no pressure. 1 more of this film's cells was dropped for beginning to crystallise. r²SCAN relaxed the cells to zero pressure, though a cube keeps a shear stress of about 1 GPa, and aged them: it put a vacancy (neutral, and +2) or a proton at each O, or a hydride beside each metal atom, relaxed, undid that and relaxed again, and kept any form that was over 0.04 eV lower with no O–O or metal–metal bond. A wider search can still find lower ones. A sputtered or ALD film isn't made so, and its structure may differ.", "known_errors": "Against PySCF's r²SCAN with all electrons in 11 small molecules, the gradients at In, Ga and Zn were on average 10 to 12% too small with the usual potentials, and 2 to 4% with semicore ones, which free the next s and p shells. With either they were about 4% too small at O, and 3% too large at H. In four cells of amorphous InGaZnO₄, semicore potentials raised In's by 10%, Ga's by 9% and Zn's by 4%. No value here is corrected for that. In five defects' cells with the usual potentials, a cutoff of 600 eV or four k-points moved an element's in r²SCAN by under 1% on average. No larger cell was tried, and no second code has repeated a film.", "lab_check": "Against seven measured couplings of Zn, Ga and O in crystalline oxides and hydroxides, r²SCAN's median miss was 20%, which misses our bar of 15%, LAK's 20% and HSE06's 18%. r²SCAN's were 20 to 26% too small at three Ga, 43% at the one Zn, and up to 17% too large at three O. With semicore potentials, which we tried afterwards, its median miss was 18%. We found none at In or H, or in a film.", "series": "Quadrupole couplings: added H atoms in amorphous In–Ga–Zn oxide (In:Ga:Zn = 3:1:2)", "cell": {"name": "cell 5, site 79", "atoms_with_no_defect": "In36 Ga12 Zn24 O96", "side_Å": 13.01, "film's_density_g/cm³": 6.19}, "charge": "+1", "hydrogen_is": "a hydroxyl", "atoms_within_4_Å_of_the_defect_or_described_below,_by_their_numbers_in_this_cell,_xyz_in_Å": "H 168: 0.00 0.00 0.00; O 149: 0.64 -0.69 -0.25; O 133: -0.39 1.16 2.05; O 159: -1.90 1.39 -0.48; Zn 62: 1.60 -1.50 1.29; O 97: 2.05 1.72 -0.15; In 20: 0.15 -1.78 -2.05; Ga 37: 2.62 0.16 -1.06; Ga 45: -1.87 1.90 1.31; In 24: 1.53 1.90 1.87; O 107: -1.36 -0.55 -2.82; O 74: 1.99 -0.10 2.52; O 79: -1.61 -1.56 2.34; Zn 65: -2.15 -2.42 0.70; Zn 61: -0.08 -0.27 3.41; In 35: -3.03 0.12 -1.64; O 105: 2.16 -0.81 -2.57; O 162: -1.19 -3.16 -0.86; O 112: 3.28 -1.44 0.05; O 138: -3.50 -1.22 -0.11; Zn 57: 1.46 3.13 -1.54; O 111: 1.29 -3.31 1.76", "about_this_form": ["This form is a minimum in r²SCAN, but not in HSE06. Relaxing it in HSE06 in our DFT code led to another structure, with a move of 0.6 Å and a formation energy about 0.1 eV lower. All values here, HSE06's included, are at r²SCAN's structure."], "nuclei": [{"nucleus": "²H of atom 168", "is": "a hydroxyl's H", "neighbours_(and_how_many_O_each_metal_has)": "nearest O at 0.973 and 2.39 Å; its O has Zn at 1.99 Å (4 O), In at 2.16 Å (6 O), Ga at 2.30 Å (5 O)", "C_Q_MHz": {"r²SCAN": 0.276, "LAK": 0.277, "HSE06": 0.277}, "η": {"r²SCAN": 0.03, "LAK": 0.03, "HSE06": 0.03}}, {"nucleus": "¹⁷O of atom 149", "is": "a hydroxyl's O", "neighbours_(and_how_many_O_each_metal_has)": "Zn at 1.99 Å (4 O), In at 2.16 Å (6 O), Ga at 2.30 Å (5 O); H at 0.973 Å", "from_the_defect_Å": 0.97, "in_the_perfect_film": "Zn at 1.92 Å (4 O), Ga at 1.92 Å (5 O), In at 2.05 Å (6 O)", "moved_from_there_Å": 0.32, "in_the_perfect_film_in_r²SCAN": {"C_Q_MHz": 4.45, "η": 0.25}, "C_Q_MHz": {"r²SCAN": -5.94, "LAK": -6.18, "HSE06": -5.99}, "η": {"r²SCAN": 0.56, "LAK": 0.49, "HSE06": 0.58}}, {"nucleus": "⁷¹Ga of atom 37", "is": "the most changed metal within 4 Å", "neighbours": "O at 1.85, 1.89, 1.92, 2.06 and 2.30 Å; nearest metal Zn at 3.05 Å", "from_the_defect_Å": 2.83, "in_the_perfect_film": "O at 1.90, 1.92, 1.97, 1.97 and 2.14 Å; nearest metal Zn at 2.91 Å", "moved_from_there_Å": 0.09, "in_the_perfect_film_in_r²SCAN": {"C_Q_MHz": 32.7, "η": 0.18}, "C_Q_MHz": {"r²SCAN": -26.6, "LAK": -26.9, "HSE06": -27.6}, "η": {"r²SCAN": 0.64, "LAK": 0.62, "HSE06": 0.64}}], "other_atoms_within_4_Å": {"columns": "the atom (and its neighbours), its distance from the defect in Å, C_Q in MHz in the perfect film in r²SCAN, the same here in r²SCAN, LAK and HSE06, and η here in r²SCAN", "rows": ["O 133 (InGaZn) 2.39 5.38 4.88 4.48 5.09 0.72", "O 159 (In2Ga) 2.40 4.69 3.75 3.36 4.00 0.57", "Zn 62 (4 O) 2.54 26.8 21.8 22.3 22.7 0.92", "O 97 (In2GaZn) 2.68 2.22 3.22 3.03 3.29 0.74", "In 20 (6 O) 2.72 -283 159 158 166 0.68", "Ga 45 (4 O) 2.97 15.5 13.5 13.4 14.1 0.32", "In 24 (5 O) 3.07 270 242 239 257 0.46", "O 107 (In2Ga) 3.18 5.62 5.86 5.45 6.14 0.60", "O 74 (In2Zn2) 3.21 3.37 3.64 3.43 3.81 0.79", "O 79 (InZn3) 3.24 1.73 2.00 1.85 2.11 0.35", "Zn 65 (4 O) 3.32 32.1 33.6 34.3 33.9 0.36", "Zn 61 (6 O) 3.42 14.7 15.6 16.1 15.7 0.53", "In 35 (5 O) 3.44 -301 -308 -306 -325 0.92", "O 105 (InGaZn2) 3.45 3.39 -3.51 -3.37 -3.62 0.81", "O 162 (In3Zn) 3.48 1.60 1.52 1.46 1.58 0.59", "O 112 (Ga2Zn2) 3.58 3.40 3.09 3.03 3.17 0.86", "O 138 (InGaZn) 3.71 5.61 5.51 5.09 5.77 0.49", "Zn 57 (4 O) 3.78 15.9 -18.2 -18.4 -19.1 0.91", "O 111 (In2Zn) 3.97 5.47 5.64 5.31 5.87 0.25"]}, "run_times": ["r²SCAN ground state, with core levels and field gradients, in VASP, 2 runs (168 to 169 atoms): 627 to 713 s each on 16 vCPUs (AMD EPYC).", "LAK ground state, with core levels and field gradients, in VASP (169 atoms): 826 s on 16 vCPUs (AMD EPYC).", "HSE06 ground state, with core levels and field gradients, in VASP (169 atoms): 4,007 s on 16 vCPUs (AMD EPYC)."]}